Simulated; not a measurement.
{"formula": "SnV3O9", "space_group": "Cc", "property": "Bader charges", "method": {"name": "r²SCAN+U (U = 1 eV on V), with Bader's analysis of the density", "program": "our DFT code", "known_error": "In our tests on over 100 crystals, our DFT code's and VASP's mean charges of an element differed by 0.01 e in the median, and by about 0.3 e at most, in perchlorates, where our DFT code's match a calculation with all the electrons."}, "notes": ["Sites are numbered by element in the order of the structure's list, and are given only where an element's atoms differ by 0.05 e or more.", "A Bader charge is not an oxidation state: in a salt it's usually smaller, and in an alloy it also counts how the atoms share the space.", "Our own script averages the atoms' charges, and gives any maximum of the density on a bond between two like atoms of a non-metal or metalloid to those atoms.", "The values leave out spin–orbit coupling.", "The remaining notes are on the crystal's structure and ground state.", "r²SCAN+U can choose the wrong magnetic order, or give one to a crystal that really has none.", "A U can give moments to a compound with one d electron that really has none, as it does the metal SrVO₃, and VO₂, whose ions really pair."], "caution": "The crystal's structure or ground state is in some doubt; see the notes after the results.", "structure": {"cell": {"a": 14.309, "b": 7.105, "c": 10.277, "beta": 126.4}, "sites": [["Sn", "4a", 0, 0.2454, 0], ["V", "4a", 0.127, 0.4051, 0.8166], ["V", "4a", 0.2528, 0.0352, 0.7539], ["V", "4a", 0.3676, 0.3997, 0.6778], ["O", "4a", 0.0189, 0.3616, 0.8359], ["O", "4a", 0.0951, 0.4582, 0.1597], ["O", "4a", 0.1479, 0.0941, 0.0941], ["O", "4a", 0.1921, 0.1821, 0.8156], ["O", "4a", 0.25, 0.4954, 0.504], ["O", "4a", 0.3235, 0.1726, 0.6962], ["O", "4a", 0.35, 0.1086, 0.4078], ["O", "4a", 0.4051, 0.4693, 0.3385], ["O", "4a", 0.4786, 0.3739, 0.6631]], "relaxed_in": "r²SCAN+U (U = 1 eV on V)", "starting_structure": "a calculated one from the Alexandria database"}, "values": {"mean_charges_e": {"Sn": 2.69, "V": 2.29, "O": -1.06}, "charges_of_unlike_sites_e": {"V1": 2.22, "V2": 2.33, "V3": 2.32, "O1": -1.09, "O2": -1.09, "O3": -1.07, "O4": -1.04, "O5": -1.03, "O6": -1.04, "O7": -1.07, "O8": -1.06, "O9": -1.06}, "mean_basin_volumes_Å3": {"Sn": 9.8, "V": 8.0, "O": 18.0}}, "ground_state": {"method": "r²SCAN+U", "program": "our DFT code", "energy_above_hull_meV_per_atom": 38, "magnetic_order": "ferromagnetic", "kind_of_order_is_decided_in_this_method": false}, "notes_on_the_results": {"notes": ["The basins leave out 7% of the cell, where the density is under 0.001 electrons per bohr³.", "The remaining notes are on the crystal's structure and ground state.", "The magnetic order is undecided, since the lowest states are too close to rank with confidence."]}, "run_times": {"this_property": ["Our DFT code, r²SCAN+U single point with Bader charges (26 atoms, 108 k-points, spin-polarised): 82 s on 16 vCPUs (AMD EPYC)."]}}